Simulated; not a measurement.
{"fragment": "Al(CH3)2", "formula": "AlC2H6", "covered_by": "PF3*, 3 in the cell, or 3.3 a nm²", "face": "CoAl(110)", "about": "Part of a network of reactions for the thermal atomic layer deposition of CoAl on itself. The slab was cut from the crystal at rev-vdW-DF2's lattice (a = 2.839 Å), and is 6.2 Å thick, with its lowest 50% of atoms held and Al and Co outermost. It's the face that NiAl and RhAl have lowest in rev-vdW-DF2, and its surface energy is 5% above that of CoAl's own lowest, (210), at the middle of the film's range of chemical potentials. In rev-vdW-DF2's tests of this slab with Cl, CO and an adatom, a finer k-mesh than the energies' moved an energy of adsorption by up to 0.02 eV (0.8%), a wider cell (where the site was the same) by 0.006 eV (0.3%), and more held layers by 0.04 eV (1.9%), where the percentages are of those energies' mean size. The clean slab has no moment in rev-vdW-DF2, but r²SCAN+rVV10 has a magnetic state that is 41 meV an atom lower, which isn't used.", "method": "Plane-wave PAW DFT in our DFT code. rev-vdW-DF2 made the structures and vibrations, from starts that learned potentials proposed, and r²SCAN+rVV10, optB88-vdW and RPBE are single points on those structures. optB88-vdW is close kin to rev-vdW-DF2, so their agreement shows little. RPBE has no dispersion, so it binds large fragments too weakly, to the slab and to each other. A star marks what is adsorbed. Energies are electronic, with no zero-point energy unless they say so. PET-MAD ran with D3 dispersion. The slab is Al32Co32, with its lowest 32 atoms held, in a cell of 0.91 nm² by 25 Å, with a dipole correction. Its k-mesh is 2×2 shifted for structures and 3×3 shifted for energies, which are extrapolated from a Gaussian smearing of 0.2 eV. Each energy had a search for lower electronic states. rev-vdW-DF2's also tested for a magnet, and the other methods have spin only where it found one. In a bond or a structure the slab's atoms are marked (s) and the layer's (l), and z is from the slab's highest atom under the layer alone. Atoms count as bonded within 1.22 times the sum of their covalent radii plus 0.1 Å, and hollows of different stacking aren't told apart. Wavenumbers are with the slab held still, so by the reduced mass the stretch of a bond to one of its atoms is too low, by up to about half where that atom is much the lighter. The layer is held still too, so the stretch of a heavy atom's bond to one of its light atoms can be several times too low. The layer's copies are spectators, and whatever the equation names is added to them. Every structure has that same count, which stay whole on the slab but are arranged anew, and its energy is taken against the layer alone, as its own search arranged it, which needn't be the lowest way. What is added can squeeze the spectators into the rest of a small cell, which can cost more than on a wide face at this coverage. Only a metal atom that is added, bare or in a complex, may bond to spectators, and not if one of its ligands is their like. Any other bond to one counts as another species, and so as another step. Whether such a layer would form, or last at a process's temperature, isn't tested here.", "the_layer_alone_in_rev-vdW-DF2": {"copies_by_their_bonds": {"P to 1 Co": 3}}, "known_errors": ["Against 9 binding energies of H, O and small molecules on Ru, Rh and Ir, derived from measurements, the mean absolute error was 0.33 eV (29% of the mean size) in rev-vdW-DF2, 0.49 (43%) in r²SCAN+rVV10, 0.33 (29%) in optB88-vdW and 0.29 (25%) in RPBE. In rev-vdW-DF2, all of them were too strong. RPBE's error is mostly that of NH₃ and two alkanes, which it binds too weakly or not at all. In rev-vdW-DF2, 7 differences between them of over 0.2 eV (0.61 on average) were 25% off, and 100% had the right sign. So rev-vdW-DF2 missed our pass mark (0.2 eV and 25%, with differences under 50% off and 85% right in sign). Trends between faces are barely tested. No measured case had a halogen, a precursor or a large ligand, or was on Mo or a compound.", "In all 26 whole reactions that were checked against tabulated enthalpies (of metal halides, carbonyls and RuO₄), all four methods put the way from the gaseous precursor to the film too far uphill, by a mean 1.6 to 1.9 eV a molecule (47% to 57% of the mean size). Their spread doesn't show this error, and how it's shared among the steps is unknown.", "That check is of clean faces. Among spectators only two values were checked, water's binding among O on Ru and CO's barrier to burning among O on Rh (with 0.44 of a layer, against the measured 0.5), and the mean absolute error was 0.18 eV (20% of the mean size) in rev-vdW-DF2, 0.33 (37%) in r²SCAN+rVV10, 0.18 (21%) in optB88-vdW and 0.27 (30%) in RPBE. These are too few for a pass.", "A lower arrangement may exist. A fragment that is no step's reactant has seldom had such a start.", "Of 161 random states and tops on covered faces, a search twice as long from another seed found one lower by over 0.1 eV for 29 (18%), by 1.12 eV at most, and only a higher one for 25. It found one for 1 of the 2 that had none.", "In 14 random cases with no spin in the narrower cells, VASP's r²SCAN+rVV10 gave the saddles' heights over their two ends within 0.008 eV of this program's on average (1.0% of their mean size), and 0.04 eV at worst."], "search": "The learned potential PET-MAD relaxed 72 starts, and then 48 changes to the lowest. Some were set aside, as a spectator broke up (18 starts); it broke up (15 starts). Another learned potential relaxed the lowest again. DFT relaxed 5 of the proposed structures.", "reaction": "Al(solid) + 2 CH4(g) → Al(CH3)2* + H2(g)", "its_energy_eV": {"covered": {"rev-vdW-DF2": -0.01, "r²SCAN+rVV10": -0.15, "optB88-vdW": -0.18, "RPBE": 1.09, "range": "1.27 eV, 355% of their mean size (0.17 eV without RPBE)", "signs": "differ, but only by RPBE's"}, "clean": {"rev-vdW-DF2": -0.07, "r²SCAN+rVV10": -0.03, "optB88-vdW": -0.21, "RPBE": 0.56}}, "rise_from_the_clean_face_eV": {"rev-vdW-DF2": 0.05, "r²SCAN+rVV10": -0.12, "optB88-vdW": 0.03, "RPBE": 0.53, "range": "0.65 eV, 356% of their mean size (0.17 eV without RPBE)", "signs": "differ"}, "in_rev-vdW-DF2": {"bonded": "Al to 2 Al and 2 Co", "bonded_on_the_clean_face": "Al to 2 Al and 2 Co", "bonds_to_the_slab_Å": {"Al1–Co(s)": [2.32, 2.99], "Al1–Al(s)": [3.04, 3.04]}, "own_bonds_Å": {"Al1–C2": 2.0, "C2–H3": 1.1, "C2–H4": 1.1, "C2–H5": 1.13, "Al1–C6": 1.96, "C6–H7": 1.1, "C6–H8": 1.1, "C6–H9": 1.1}, "bader_charge_e": 0.67, "bader_charges_e": {"Al1": 2.06, "C2": -0.73, "H3": 0.04, "H4": 0.04, "H5": -0.04, "C6": -0.72, "H7": 0.0, "H8": 0.02, "H9": 0.01}, "work_function_eV": {"the_layer_alone": 5.49, "with_it": 5.22}, "wavenumbers_cm-1": "43 57 88 130 143 178 187 258 300 538 551 562 624 637 697 1173 1231 1294 1391 1395 1400 2645 2931 2948 3007 3009 3014", "to_the_nearest_spectators_Å": ["H5–P(l) 2.69", "Al1–F(l) 3.44", "Al1–F(l) 3.44"], "structure_Å": "Al1 0.00 0.00 2.06; C2 -1.13 -1.60 2.48; H3 -0.50 -2.26 3.10; H4 -1.96 -1.23 3.10; H5 -1.63 -2.31 1.77; C6 0.65 0.92 3.66; H7 0.31 0.42 4.58; H8 1.75 0.97 3.68; H9 0.29 1.96 3.69; Al(s) -2.07 0.56 -0.10; Al(s) 1.22 -1.76 -0.10; Co(s) 0.37 0.52 -0.17; Co(s) -1.25 -1.77 0.00; P(l) -3.18 -4.50 2.03; F(l) -3.19 1.06 2.81; F(l) 2.06 -2.65 2.81"}, "doubts": ["Some of these results are doubtful; see the notes after them."], "notes_on_the_results": {"doubts": ["In rev-vdW-DF2 2 of 5 starts of Al(CH3)2* didn't stay as they were. The lowest of those became Al(CH3)* + CH3*, 0.63 eV below the given state, which may be short-lived.", "In rev-vdW-DF2 3 of 5 starts of Al(CH3)2* on the clean face didn't stay as they were. The lowest of those became Al(CH3)* + CH3*, 0.47 eV below the given state, which may be short-lived."]}, "run_times": ["a search for a fragment's layers with the learned potential PET-MAD (96 atoms): 2,030 s on 16 vCPUs (AMD EPYC).", "anneals by molecular dynamics, and relaxations with a learned potential, and not DFT (76 atoms): 91 s on one shared H100.", "relaxations with a learned potential, and not DFT, 2 runs (76 to 85 atoms): 1 to 3 s each on one shared H100.", "rev-vdW-DF2 relaxation of a slab in our DFT code, 9 runs (76 to 85 atoms): 34 to 451 s each on 16 vCPUs (AMD EPYC, Intel Xeon).", "rev-vdW-DF2 single point on a slab in our DFT code, with a search for lower electronic states, 5 runs (76 to 85 atoms): 20 to 1,892 s each on 16 vCPUs (AMD EPYC, Intel Xeon).", "a search for a fragment's poses with the learned potential PET-MAD (73 atoms): 508 s on 16 vCPUs (AMD EPYC).", "a search for a fragment's poses among spectators with the learned potential PET-MAD (85 atoms): 776 s on 16 vCPUs (Intel Xeon).", "r²SCAN+rVV10 single point on a slab in our DFT code, with a search for lower electronic states, 2 runs (76 to 85 atoms): 117 to 233 s each on 16 vCPUs (AMD EPYC, Intel Xeon).", "optB88-vdW single point on a slab in our DFT code, with a search for lower electronic states, 2 runs (76 to 85 atoms): 37 to 48 s each on 16 vCPUs (AMD EPYC, Intel Xeon).", "RPBE single point on a slab in our DFT code, with a search for lower electronic states, 2 runs (76 to 85 atoms): 33 to 54 s each on 16 vCPUs (AMD EPYC, Intel Xeon).", "rev-vdW-DF2 force constants of an adsorbate by finite differences in our DFT code, 2 runs (85 atoms): 257 to 983 s each on 16 vCPUs (AMD EPYC, Intel Xeon)."]}